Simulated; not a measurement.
{"formula": "Ni2VSn", "space_group": "Fm-3m", "property": "a calculation that gave no result", "of": "relaxed structure and ground state", "method": {"name": "LAK", "program": "VASP 6.6.1", "in_general": "The crystal is relaxed with density functional theory in VASP, a plane-wave PAW code, using LAK, a meta-GGA functional, with spin. DFT starts from a learned potential's guess (PET-MAD or PET-OMat) where that lies near the starting structure, and from the starting structure too where the guess goes far. A few collinear magnetic orders are tried wherever a moment survives, and the relaxation keeps the starting symmetry unless such an order lowers it. All this is at 0 K, for perfectly ordered crystals, without zero-point energy, spin–orbit coupling, a Hubbard U or long-range dispersion forces. VASP gives the energies, forces and stresses, and our own optimiser moves the atoms and the cell, with the stress corrected for the finite cutoff."}, "notes": ["Its times may leave out other runs that it had begun."], "structure": {"relaxed_in": null, "starting_structure": "a measured one from the Crystallography Open Database", "before_relaxation": {"space_group": "Fm-3m", "cell": {"a": 6.035}, "sites": [["Ni", "8c", 0.25, 0.25, 0.25], ["V", "4a", 0, 0, 0], ["Sn", "4b", 0.5, 0.5, 0.5]]}}, "notes_on_the_results": {"notes": ["The electrons settled in another state when the bands were calculated."]}, "run_times": {"this_calculation": ["VASP, LAK single point, 8 runs (light settings): from 73 s (4 atoms, 432 k-points) to 55 min (8 atoms, 256 k-points, spin-polarised) on 4 vCPUs (AMD EPYC), summing to 2.1 h.", "VASP, LAK single point, 7 runs (spin-polarised): from 21 min (8 atoms, 384 k-points) to 3.1 h (16 atoms, 432 k-points) on 16 vCPUs (AMD EPYC), summing to 9.2 h.", "The learned potential PET-OMat, finite-difference Hessian to precondition DFT's relaxation, 10 runs: from 7 s to 11 s (both of those: 8 atoms) on 4 vCPUs, summing to 85 s.", "VASP, LAK relaxation (4 atoms, 7×7×7 k-mesh, spin-polarised, 4 steps): 7.9 min on 4 vCPUs (AMD EPYC).", "VASP, LAK relaxation, 10 runs (spin-polarised): from 5.7 min (4 atoms, 12×12×12 k-mesh, 3 steps) to 3.0 h (16 atoms, 5×5×5 k-mesh, 4 steps) on 16 vCPUs, summing to 14 h.", "VASP, LAK relaxation (16 atoms, 432 k-points, spin-polarised, 6 steps): 6.7 h on 32 vCPUs (AMD EPYC).", "VASP, LAK single point with band energies, 3 runs (8 atoms, 384 k-points, bands at 123 k-points, spin-polarised): 16 to 18 min each on 16 vCPUs (AMD EPYC), summing to 52 min.", "Together these used 607 vCPU-hours."]}}